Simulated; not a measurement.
{"formula": "Cu2ZnSnS4", "space_group": "I-42m", "property": "point defect", "of": {"defect": "S vacancy"}, "method": {"name": "HSE06 supercell at one k-point, with the atoms held where r²SCAN left them after a search in PBEsol, and corrected for its size", "program": "VASP 6.6.1, with our DFT code for the band gap and the permittivities, and pydefect 0.10.1 for the correction", "known_error": "Seven anion vacancies' levels were 0.5 eV from measured ones on average."}, "notes": ["VASP then ran HSE06 on one of the defect's structures and on the perfect cell, with the atoms held. Those are the states that were stable in r²SCAN or might become so, and the hybrid hasn't tested any other charge. The valence-band top is the perfect cell's highest level, moved by r²SCAN's step from its k-point to the true top, and the gap of 1.2 eV is HSE06's by our DFT code. These values leave out spin–orbit coupling, which hardly changes the ground state's gap.", "The remaining notes are on the crystal's structure and ground state.", "r²SCAN puts Cu's and Ag's filled d levels too high, so such a compound's gap is typically 0.6 to 1.1 eV too narrow, and can close."], "caution": "Some of these results are doubtful; see the notes after them.", "values": {"host_band_gap_eV": 1.16, "stable_charges": [0], "transition_levels": []}, "structure": {"cell": {"a": 5.404, "c": 10.855}, "sites": [["Cu", "4d", 0, 0.5, 0.25], ["Zn", "2a", 0, 0, 0], ["Sn", "2b", 0, 0, 0.5], ["S", "8i", 0.2424, 0.2424, 0.1328]], "relaxed_in": "r²SCAN", "starting_structure": "a calculated one from the Materials Project"}, "ground_state": {"method": "r²SCAN", "program": "our DFT code", "energy_above_hull_meV_per_atom": 5, "magnetic_order": "none"}, "notes_on_the_results": {"notes": ["Charges from +2 to −2 were calculated, in a supercell of 48 atoms whose images lie 10.1 Å apart. There, at one mean-value k-point, away from Γ, VASP relaxed twelve defect structures with PBEsol, and then, with r²SCAN, the best at each charge that the defect held. A relaxation stops, often at its first step in the second functional, once it is predicted to gain under 4 meV more in the first or 8 meV in the second, and that gain is counted. One that runs out of steps may have up to 50 meV left. The size correction (after Kumagai and Oba) uses a static permittivity of 10.5 to 11.2 by axis, from our DFT code's perturbation theory with r²SCAN. That functional gives this crystal a direct gap of only 0.33 eV, so the permittivity is a rough one, from a coarse k-mesh that avoids the points of high symmetry.", "The defect is neutral at every Fermi level, with no level found in the gap. No positive state was found to be stable in the gap. No negative state was found to be stable in the gap.", "Counting from the valence-band top, the study from r²SCAN's energies, in the same gap, has no level in the gap.", "At a charge of 0, its 2 nearest Cu (at first 2.30 Å away) move about 0.55 Å outwards, its nearest Zn (at first 2.35 Å away) moves about 0.5 Å outwards, and its nearest Sn (at first 2.44 Å away) moves about 0.55 Å inwards.", "Another form of this crystal is 3 meV per atom lower, so this one may be unstable to a distortion that this supercell can't hold."]}, "run_times": {"this_property": ["Our DFT code, HSE06 single point with band energies (8 atoms, 5×5×5 k-mesh, bands at 1 k-point): 46 s on 16 vCPUs (AMD EPYC).", "Our DFT code, r²SCAN single point with band energies (8 atoms, 147 k-points, bands at 4 k-points): 7 s on 4 vCPUs (AMD EPYC).", "Our DFT code, r²SCAN DFPT permittivity and Born charges with their ground state (8 atoms, 75 k-points): 5.6 min on 4 vCPUs (AMD EPYC).", "Our DFT code, r²SCAN DFPT Γ-point phonons with their ground state (8 atoms, 75 k-points): 5.6 min on 16 vCPUs (AMD EPYC).", "pydefect, finite-size charge corrections, 11 runs: 2 to 4 s each on 4 vCPUs, summing to 35 s.", "Its runs, timed or not, include those on the perfect crystal, and the semilocal search for the defect's structures."]}}